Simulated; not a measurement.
{"formula": "Ca2ScWO6", "space_group": "C2/m", "property": "effective masses", "method": {"name": "r²SCAN+U without spin–orbit coupling or phonons, as the bare bands' conductivity masses, averaged over each edge's carriers at 300 K", "program": "The DFT code and BoltzTraP2 26.3.1"}, "notes": ["A carrier's mass is the harmonic mean over directions.", "The distance to the next band is the least at one k-point, among the states within 0.1 eV of the edge.", "The masses are averaged over magnetic domains.", "Spin–orbit coupling on its heavy atoms can change the masses markedly.", "The moments are held in their order, which a real crystal may have lost at 300 K. Another order, even of nearly the same energy, can halve or double a heavy mass.", "Values are capped at 50 mₑ. A heavier mass is only rough, and the interpolation's noise can make it far too light.", "These masses can depend strongly on the U, and with the same U two codes differed by a quarter in one of our tests. Real carriers in such a crystal may hop as small polarons, which are left out.", "The remaining notes are on the crystal's structure and ground state.", "The gap in r²SCAN+U may be too narrow, but a U on Mo or W can also open a gap in a crystal that is really a metal.", "The magnetic orders were compared without spin–orbit coupling, which is strong on W, and can change which is lowest.", "r²SCAN+U can choose the wrong magnetic order, or give one to a crystal that really has none.", "A U can give moments to a compound with one d electron that really has none, as it does the metal SrVO₃, and VO₂, whose ions really pair."], "caution": "Some of these results are doubtful; see the notes after them.", "values": {"electron_mass_mₑ": 1.0, "electron_masses_by_direction_mₑ": {"normal to the bc plane": 0.72, "along b": 1.3, "along c": 1.3}, "electron_density_of_states_mass_mₑ": 2.2, "effective_density_of_conduction_states_at_300_K_per_cm3": 7.9e+19, "distance_to_the_next_conduction_band_of_its_spin_eV": 0.11, "hole_mass_mₑ": 6.2, "hole_masses_by_direction_mₑ": {"along b": 4.2, "along c": 4.2, "normal to the bc plane": "over 50"}, "hole_density_of_states_mass_mₑ": 12, "effective_density_of_valence_states_at_300_K_per_cm3": 1e+21, "distance_to_the_next_valence_band_of_its_spin_eV": 2.3}, "structure": {"cell": {"a": 9.564, "b": 5.631, "c": 5.593, "beta": 125.75}, "sites": [["Ca", "4i", 0.2492, 0, 0.7742], ["Sc", "2a", 0, 0, 0], ["W", "2d", 0, 0.5, 0.5], ["O", "4i", 0.2645, 0, 0.3686], ["O", "8j", 0.059, 0.254, 0.805]], "relaxed_in": "r²SCAN+U (U = 3 eV on W)", "starting_structure": "a calculated one from the Alexandria database"}, "ground_state": {"method": "r²SCAN+U", "program": "dft", "energy_above_hull_meV_per_atom": 34, "magnetic_order": "antiferromagnetic"}, "notes_on_the_results": {"notes": ["Holes: 4.19 mₑ along b, 4.21 along c and 110 normal to the bc plane, with a harmonic mean of 6.18. Their density-of-states mass, with all bands and valleys, is 11.9 mₑ. At the edge's own wavevector, the next band of its spin lies 2.57 eV lower. Among the states within 0.1 eV of the edge, that vertical distance falls to about 2.30 eV.", "The magnetic cell is twice as large as the crystal's primitive cell. That folds the bands, so the next band can be the same one, brought from another wavevector.", "The remaining notes are on the crystal's structure and ground state.", "The lowest calculated mixture of competing phases rests on the fitted energy of W, with which that metal's compounds are usually off by 0.1 eV for each of its atoms, and seldom by over 0.3. Alloys and other metal-rich compounds of W are left out in r²SCAN+U, and one of them might lower the mixture."], "on_the_method": {"known_error": "We have no test on magnets or on bands as narrow as its holes', whose masses depend strongly on the functional and the U, and whose real carriers often hop as small polarons."}}, "run_times": {"this_property": ["r²SCAN+U single point with band energies, 5 runs (20 atoms, 196 k-points, spin-polarised): from 47 s (bands at 110 k-points) to 95 s (bands at 320 k-points) on 16 vCPUs (AMD EPYC), summing to 4.9 min.", "BoltzTraP2, band interpolation and Boltzmann transport (20 atoms, 8 bands, 638 irreducible k-points): 7 s on 4 vCPUs (AMD EPYC).", "Together these used 79 vCPU-minutes."]}}